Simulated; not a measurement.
{"material": "V₃B₂ on CdTe(110)", "family": "metallic compounds on III–V and II–VI semiconductors", "design": {"semiconductor": "CdTe", "face": "(110)", "contact": "V3B2"}, "name": "V₃B₂ on CdTe(110)", "semiconductor": "CdTe", "semiconductor_face": "(110)", "contact": "V3B2", "contact_structure": "relaxed from COD 1510850", "contact_space_group": "P4/mbm", "spin": "none, so any magnetic order is left out", "terminating_element": null, "segregated_element": null, "method": "Periodic cells of alternating semiconductor and contact, each with two interfaces and its own orientation of the contact, which takes the strain. The learned potential PET-MAD chose each cell's endings and arrangement. Our DFT code then relaxed all but the semiconductor's middle in r²SCAN (PAW, 480 eV). A barrier joins r²SCAN's Fermi level to the bulk's HSE06 band edges through the electrostatic potential in that middle, with spin–orbit coupling in the valence edge. It and the interface energy are means of the cell's two interfaces. The interface energy is against the bulk semiconductor and the strained contact, whose strain energy is the learned potential's, at the chemical potentials given, and against the pure element for any added atoms. A relaxation has settled once its forces are under 0.12 eV/Å and the next step promises under 0.03 eV, or once they are under 0.35 eV/Å and two steps have gained under 0.03 eV.", "check_against_measurements": {"summary": "This method failed its comparison with measurements on such contacts. Against 47 published barriers of cleanly laid contacts on III–V crystals, nearly all pure metals and two on an antimony-covered face, it was 0.30 eV off (root mean square), and 0.19 eV too low on average. The difference between two contacts on one crystal was 0.22 eV off, which is worse than the 0.17 eV of predicting none, though the difference between two semiconductors under one metal did beat that. These compounds, the ordered alloys and interface energies are unchecked. So these values are this method's, and aren't known to be a real contact's.", "properties": {}}, "notes": ["every interface is clean and at 0 K; the search lets the outer 3 to 4 Å of each crystal mix, which for a reactive metal can take up most or all of the contact, as that may be only 11 Å thick", "the search is short and can miss the lowest arrangement, and the barriers have no image lowering or band bending", "the k-mesh is shifted to leave out the zone's centre, so states at a band's very edge aren't sampled; a negative barrier means that the Fermi level lies in the band, and its size is rough", "VASP supplied the band edges' small steps from the k-mesh to the true extrema, and the spin–orbit shift", "the comparison with measurements above has no II–VI crystal; in a separate one, electron barriers on ZnS, ZnTe and CdTe were nearly 0.4 eV too low"], "caution": "Some of these results are doubtful; see the notes after them.", "electron_barrier_eV": 0.06, "hole_barrier_eV": 1.18, "hse06_band_gap_eV": 1.24, "interface_energy_J_per_m2": 2.13, "values_are": "means over the cells", "cells_without_a_result": 0, "barrier_standard_error_eV": 0.16, "barrier_standard_error_is": "from these cells' scatter", "chemical_potentials_against_the_elements_eV": {"Cd": -0.57, "Te": -0.57, "V": -0.66, "B": -0.99}, "cells": [{"contact_face": "(100)", "contact_strains_percent": [5.9, 0.7], "area_angstrom2": 91.3, "formula": "B40Cd37Te43V70", "electron_barrier_eV": 0.22, "hole_barrier_eV": 1.03, "interface_energy_J_per_m2": 2.05, "rough_electron_barriers_at_the_semiconductors_upper_and_lower_faces_from_the_field_in_its_middle_eV": [0.16, 0.27], "k_mesh": [4, 2, 1], "largest_force_eV_per_angstrom": 0.087, "relaxation_settled": true, "thickest_mixed_layer_angstrom": 0.0, "contact_atoms": 110, "contact_atoms_over_3.6_angstrom_from_the_semiconductors": 76, "structure_from_the_learned_potential": {"lattice_angstrom": [[0.0, 6.561, 0.0], [-13.917, 0.0, 0.0], [-4.366, -2.395, 43.338]], "species": ["V", "V", "V", "V", "V", "B", "B", "B", "B", "B", "V", "V", "V", "V", "V", "B", "B", "B", "B", "B", "V", "V", "V", "V", "V", "V", "V", "V", "V", "V", "Te", "Te", "Te", "Te", "Cd", "Cd", "Te", "Te", "Cd", "Te", "Cd", "Te", "Cd", "Cd", "Cd", "Te", "Te", "Cd", "Te", "Cd", "Te", "Te", "Te", "Cd", "Cd", "Cd", "Te", "Te", "Te", "Cd", "Cd", "Cd", "Te", "Te", "Te", "Cd", "Cd", "Cd", "Te", "Te", "Te", "Cd", "Cd", "Cd", "Te", "Te", "Te", "Cd", "Cd", "Cd", "Te", "Te", "Te", "Cd", "Cd", "Cd", "Te", "Te", "Te", "Cd", "Cd", "Cd", "Cd", "Te", "Cd", "Cd", "Te", "Te", "Cd", "Cd", "Cd", "Cd", "Te", "Te", "Te", "Te", "Te", "Te", "Te", "Te", "V", "V", "V", "V", "V", "V", "V", "V", "V", "V", "B", "B", "B", "B", "B", "V", "V", "V", "V", "V", "B", "B", "B", "B", "B", "V", "V", "V", "V", "V", "V", "V", "V", "V", "V", "B", "B", "B", "B", "B", "V", "V", "V", "V", "V", "B", "B", "B", "B", "B", "V", "V", "V", "V", "V", "V", "V", "V", "V", "V", "B", "B", "B", "B", "B", "V", "V", "V", "V", "V", "B", "B", "B", "B", "B", "V", "V", "V", "V", "V"], "cartesian_positions_angstrom": [[-0.65, 0.639, -18.917], [-11.789, 1.944, -18.921], [-9.007, 3.256, -18.909], [-6.222, 4.563, -18.887], [-3.442, 5.891, -18.887], [-11.195, 4.135, -18.505], [-0.058, 2.828, -18.505], [-8.412, 5.433, -18.485], [-2.841, 1.512, -18.469], [-5.63, 0.18, -18.457], [-1.136, 4.861, -17.815], [-9.509, 0.905, -17.805], [-12.28, 6.17, -17.797], [-6.726, 2.2, -17.764], [-3.92, 3.531, -17.761], [-13.343, 1.615, -17.362], [-10.595, 2.948, -17.333], [-7.8, 4.219, -17.302], [-2.196, 0.34, -17.304], [-4.996, 5.553, -17.282], [-12.715, 3.726, -16.942], [-9.91, 5.024, -16.927], [-1.52, 2.433, -16.918], [-7.155, 6.292, -16.887], [-4.352, 1.063, -16.865], [-5.864, 3.912, -16.142], [-3.018, 5.286, -16.139], [-8.802, 2.601, -16.136], [-0.36, 0.025, -16.094], [-11.469, 1.407, -16.083], [-11.862, 5.499, -15.084], [-3.425, 2.872, -15.034], [-6.571, 1.577, -14.985], [-13.69, 2.367, -14.776], [-8.179, 4.944, -14.463], [-5.045, 5.652, -14.094], [-10.04, 1.959, -13.868], [-1.825, 6.076, -13.853], [-13.69, 4.639, -12.451], [-9.142, 5.213, -11.702], [-11.35, 3.372, -11.689], [-4.68, 5.067, -11.37], [-7.025, 3.716, -10.774], [-2.018, 4.332, -10.558], [-0.135, 6.244, -9.617], [-11.814, 1.59, -9.467], [-2.219, 1.752, -9.346], [-9.456, 0.086, -9.233], [-7.072, 1.636, -9.013], [-4.606, 0.292, -9.145], [0.035, 4.967, -6.997], [-9.383, 4.91, -6.988], [-4.577, 4.965, -6.981], [-11.691, 3.17, -7.03], [-6.96, 3.451, -6.804], [-2.236, 3.272, -6.93], [-11.598, 1.64, -4.639], [-6.959, 1.64, -4.639], [-2.32, 1.64, -4.639], [-9.278, 0.0, -4.639], [-4.639, 0.0, -4.639], [0.0, 0.0, -4.639], [-9.278, 4.92, -2.32], [-4.639, 4.92, -2.32], [0.0, 4.92, -2.32], [-6.959, 3.28, -2.32], [-2.32, 3.28, -2.32], [-11.598, 3.28, -2.32], [-6.959, 1.64, 0.0], [-2.32, 1.64, 0.0], [-11.598, 1.64, 0.0], [-4.639, 0.0, 0.0], [0.0, 0.0, 0.0], [-9.278, 0.0, 0.0], [-4.639, 4.92, 2.32], [0.0, 4.92, 2.32], [-9.278, 4.92, 2.32], [-2.32, 3.28, 2.32], [-11.598, 3.28, 2.32], [-6.959, 3.28, 2.32], [-2.32, 1.64, 4.639], [-11.598, 1.64, 4.639], [-6.959, 1.64, 4.639], [0.0, 0.0, 4.639], [-9.278, 0.0, 4.639], [-4.639, 0.0, 4.639], [0.011, 4.896, 6.928], [-9.233, 4.862, 6.897], [-4.679, 4.952, 6.998], [-11.61, 3.284, 6.957], [-6.872, 3.208, 7.002], [-2.357, 3.323, 6.936], [-9.304, 0.454, 8.588], [-2.344, 1.243, 8.956], [-13.707, 6.436, 9.329], [-4.875, 6.369, 9.548], [-7.054, 1.861, 9.539], [-11.477, 1.96, 9.494], [-9.302, 2.633, 11.406], [-12.745, 5.194, 11.49], [-5.103, 4.517, 11.518], [-2.296, 2.149, 11.505], [-10.29, 4.875, 12.895], [-4.692, 2.038, 12.975], [-0.912, 3.964, 12.991], [-8.374, 1.27, 13.909], [-6.89, 4.444, 14.192], [-0.951, 0.548, 14.193], [-11.908, 1.833, 14.211], [-3.814, 5.613, 14.23], [-6.129, 0.326, 15.208], [-8.996, 5.544, 15.284], [-11.558, 4.248, 15.299], [-3.332, 1.494, 15.324], [-0.421, 2.857, 15.348], [-1.715, 5.19, 16.001], [-4.554, 3.836, 16.024], [-12.866, 0.026, 16.074], [-10.06, 1.355, 16.089], [-7.368, 2.623, 16.092], [-2.403, 3.134, 16.427], [-13.498, 4.508, 16.446], [-5.231, 1.821, 16.475], [-10.763, 5.836, 16.496], [-7.974, 0.52, 16.53], [-6.929, 5.08, 16.937], [-4.149, 6.361, 16.935], [-12.427, 2.479, 16.951], [-1.336, 1.119, 16.941], [-9.694, 3.786, 16.99], [-3.039, 4.343, 17.594], [-0.246, 5.673, 17.626], [-5.837, 3.034, 17.643], [-11.375, 0.447, 17.663], [-8.601, 1.741, 17.677], [-0.838, 3.491, 18.045], [-3.631, 2.163, 18.045], [-6.415, 0.848, 18.067], [-11.973, 4.821, 18.077], [-9.194, 6.118, 18.092], [-13.372, 0.879, 18.797], [-10.589, 2.195, 18.826], [-2.243, 6.112, 18.78], [-5.028, 4.798, 18.789], [-7.805, 3.501, 18.822], [-12.762, 3.027, 19.203], [-9.98, 4.339, 19.223], [-1.629, 1.705, 19.184], [-4.414, 0.386, 19.188], [-7.195, 5.636, 19.208], [-13.853, 5.073, 19.838], [-11.07, 6.388, 19.861], [-2.718, 3.754, 19.822], [-5.502, 2.441, 19.844], [-8.285, 1.135, 19.868], [-1.025, 0.547, 20.44], [-12.16, 1.865, 20.459], [-3.806, 5.791, 20.439], [-6.586, 4.484, 20.461], [-9.373, 3.176, 20.471], [-11.554, 4.026, 20.87], [-8.769, 5.337, 20.877], [-0.42, 2.712, 20.848], [-3.204, 1.397, 20.844], [-5.986, 0.086, 20.861], [-12.944, 0.086, 21.636], [-10.161, 1.399, 21.653], [-1.809, 5.331, 21.622], [-4.592, 4.019, 21.627], [-7.378, 2.709, 21.646], [-13.545, 4.483, 22.037], [-10.762, 5.796, 22.054], [-2.412, 3.172, 22.02], [-5.199, 1.86, 22.036], [-7.983, 0.547, 22.056], [-1.327, 1.131, 22.636], [-12.461, 2.444, 22.654], [-4.11, 6.381, 22.634], [-6.896, 5.07, 22.659], [-9.679, 3.756, 22.668], [-0.237, 5.641, 23.288], [-11.372, 0.39, 23.307], [-3.017, 4.328, 23.277], [-5.804, 3.022, 23.291], [-8.588, 1.707, 23.313], [-11.976, 4.802, 23.7], [-9.199, 6.117, 23.716], [-0.849, 3.49, 23.678], [-3.623, 2.188, 23.673], [-6.415, 0.872, 23.691]]}, "structure_relaxed_in_r2scan": {"lattice_angstrom": [[0.0, 6.561, 0.0], [-13.917, 0.0, 0.0], [-4.372, -2.378, 43.323]], "species": ["V", "V", "V", "V", "V", "B", "B", "B", "B", "B", "V", "V", "V", "V", "V", "B", "B", "B", "B", "B", "V", "V", "V", "V", "V", "V", "V", "V", "V", "V", "Te", "Te", "Te", "Te", "Cd", "Cd", "Te", "Te", "Cd", "Te", "Cd", "Te", "Cd", "Cd", "Cd", "Te", "Te", "Cd", "Te", "Cd", "Te", "Te", "Te", "Cd", "Cd", "Cd", "Te", "Te", "Te", "Cd", "Cd", "Cd", "Te", "Te", "Te", "Cd", "Cd", "Cd", "Te", "Te", "Te", "Cd", "Cd", "Cd", "Te", "Te", "Te", "Cd", "Cd", "Cd", "Te", "Te", "Te", "Cd", "Cd", "Cd", "Te", "Te", "Te", "Cd", "Cd", "Cd", "Cd", "Te", "Cd", "Cd", "Te", "Te", "Cd", "Cd", "Cd", "Cd", "Te", "Te", "Te", "Te", "Te", "Te", "Te", "Te", "V", "V", "V", "V", "V", "V", "V", "V", "V", "V", "B", "B", "B", "B", "B", "V", "V", "V", "V", "V", "B", "B", "B", "B", "B", "V", "V", "V", "V", "V", "V", "V", "V", "V", "V", "B", "B", "B", "B", "B", "V", "V", "V", "V", "V", "B", "B", "B", "B", "B", "V", "V", "V", "V", "V", "V", "V", "V", "V", "V", "B", "B", "B", "B", "B", "V", "V", "V", "V", "V", "B", "B", "B", "B", "B", "V", "V", "V", "V", "V"], "cartesian_positions_angstrom": [[-0.651, 0.628, -18.932], [-11.807, 1.94, -18.935], [-9.024, 3.239, -18.918], [-6.231, 4.558, -18.905], [-3.448, 5.892, -18.896], [-11.197, 4.109, -18.496], [-0.063, 2.807, -18.512], [-8.41, 5.408, -18.465], [-2.85, 1.496, -18.453], [-5.636, 0.156, -18.457], [-1.141, 4.845, -17.816], [-9.51, 0.89, -17.786], [-12.28, 6.148, -17.815], [-6.719, 2.189, -17.768], [-3.927, 3.52, -17.758], [-13.342, 1.606, -17.379], [-10.624, 2.909, -17.345], [-7.795, 4.189, -17.331], [-2.187, 0.328, -17.32], [-4.978, 5.543, -17.299], [-12.738, 3.71, -16.94], [-9.881, 4.952, -16.906], [-1.499, 2.39, -16.905], [-7.117, 6.217, -16.865], [-4.377, 1.055, -16.867], [-5.843, 3.893, -16.194], [-2.96, 5.3, -16.14], [-8.851, 2.648, -16.135], [-0.343, 0.027, -16.114], [-11.494, 1.413, -16.066], [-11.852, 5.488, -15.12], [-3.396, 2.874, -15.044], [-6.634, 1.608, -14.995], [-13.719, 2.381, -14.781], [-8.218, 5.051, -14.445], [-5.028, 5.739, -14.207], [-10.083, 1.954, -13.869], [-1.756, 6.044, -13.862], [-13.685, 4.607, -12.388], [-9.108, 5.215, -11.658], [-11.336, 3.411, -11.686], [-4.669, 5.066, -11.444], [-6.987, 3.718, -10.782], [-2.018, 4.382, -10.548], [-0.152, 6.263, -9.586], [-11.788, 1.582, -9.455], [-2.235, 1.773, -9.35], [-9.436, 0.092, -9.2], [-7.04, 1.629, -9.034], [-4.586, 0.249, -9.19], [0.034, 4.964, -6.976], [-9.374, 4.896, -6.968], [-4.586, 4.971, -6.972], [-11.694, 3.164, -7.047], [-6.954, 3.431, -6.831], [-2.247, 3.276, -6.946], [-11.598, 1.64, -4.639], [-6.959, 1.64, -4.639], [-2.32, 1.64, -4.639], [-9.278, 0.0, -4.639], [-4.639, 0.0, -4.639], [0.0, 0.0, -4.639], [-9.278, 4.92, -2.32], [-4.639, 4.92, -2.32], [0.0, 4.92, -2.32], [-6.959, 3.28, -2.32], [-2.32, 3.28, -2.32], [-11.598, 3.28, -2.32], [-6.959, 1.64, 0.0], [-2.32, 1.64, 0.0], [-11.598, 1.64, 0.0], [-4.639, 0.0, 0.0], [0.0, 0.0, 0.0], [-9.278, 0.0, 0.0], [-4.639, 4.92, 2.32], [0.0, 4.92, 2.32], [-9.278, 4.92, 2.32], [-2.32, 3.28, 2.32], [-11.598, 3.28, 2.32], [-6.959, 3.28, 2.32], [-2.32, 1.64, 4.639], [-11.598, 1.64, 4.639], [-6.959, 1.64, 4.639], [0.0, 0.0, 4.639], [-9.278, 0.0, 4.639], [-4.639, 0.0, 4.639], [0.017, 4.894, 6.903], [-9.225, 4.879, 6.901], [-4.674, 4.952, 6.981], [-11.598, 3.293, 6.964], [-6.869, 3.211, 7.014], [-2.354, 3.327, 6.946], [-9.305, 0.456, 8.611], [-2.33, 1.238, 8.92], [-13.697, 6.416, 9.326], [-4.848, 6.374, 9.545], [-7.035, 1.835, 9.525], [-11.46, 1.978, 9.482], [-9.29, 2.606, 11.432], [-12.725, 5.201, 11.478], [-4.988, 4.453, 11.449], [-2.23, 2.175, 11.455], [-10.25, 4.886, 12.904], [-4.612, 2.024, 12.943], [-0.878, 3.971, 13.005], [-8.367, 1.254, 13.948], [-6.888, 4.383, 14.236], [-0.955, 0.559, 14.225], [-11.872, 1.869, 14.255], [-3.8, 5.597, 14.276], [-6.158, 0.24, 15.282], [-9.001, 5.516, 15.329], [-11.529, 4.29, 15.3], [-3.303, 1.469, 15.369], [-0.422, 2.858, 15.4], [-1.711, 5.175, 16.015], [-4.578, 3.824, 16.023], [-12.897, 0.058, 16.11], [-10.039, 1.327, 16.081], [-7.385, 2.59, 16.102], [-2.405, 3.12, 16.471], [-13.49, 4.521, 16.468], [-5.259, 1.803, 16.476], [-10.766, 5.828, 16.537], [-7.985, 0.508, 16.564], [-6.926, 5.074, 16.96], [-4.154, 6.362, 16.942], [-12.446, 2.48, 16.964], [-1.335, 1.117, 16.96], [-9.71, 3.771, 17.007], [-3.057, 4.337, 17.594], [-0.258, 5.665, 17.641], [-5.845, 3.016, 17.647], [-11.38, 0.445, 17.674], [-8.609, 1.729, 17.698], [-0.852, 3.506, 18.07], [-3.659, 2.177, 18.064], [-6.442, 0.861, 18.111], [-11.994, 4.84, 18.106], [-9.215, 6.123, 18.12], [-13.378, 0.879, 18.807], [-10.593, 2.204, 18.826], [-2.255, 6.113, 18.778], [-5.043, 4.8, 18.793], [-7.83, 3.496, 18.824], [-12.765, 3.022, 19.206], [-9.983, 4.337, 19.237], [-1.636, 1.703, 19.192], [-4.427, 0.379, 19.193], [-7.208, 5.63, 19.22], [-13.867, 5.074, 19.849], [-11.082, 6.392, 19.871], [-2.733, 3.755, 19.826], [-5.514, 2.445, 19.845], [-8.293, 1.134, 19.875], [-1.032, 0.544, 20.436], [-12.165, 1.864, 20.455], [-3.807, 5.787, 20.428], [-6.59, 4.48, 20.455], [-9.378, 3.174, 20.472], [-11.562, 4.019, 20.874], [-8.775, 5.328, 20.885], [-0.424, 2.704, 20.843], [-3.204, 1.389, 20.836], [-5.989, 0.074, 20.861], [-12.95, 0.081, 21.639], [-10.165, 1.39, 21.659], [-1.819, 5.324, 21.62], [-4.594, 4.012, 21.622], [-7.386, 2.704, 21.648], [-13.548, 4.482, 22.046], [-10.768, 5.794, 22.063], [-2.417, 3.172, 22.028], [-5.205, 1.859, 22.035], [-7.988, 0.543, 22.066], [-1.338, 1.135, 22.631], [-12.469, 2.445, 22.65], [-4.121, 6.381, 22.621], [-6.903, 5.073, 22.654], [-9.688, 3.755, 22.659], [-0.249, 5.633, 23.285], [-11.381, 0.385, 23.301], [-3.026, 4.326, 23.27], [-5.807, 3.02, 23.276], [-8.593, 1.702, 23.309], [-12.002, 4.804, 23.708], [-9.212, 6.121, 23.709], [-0.861, 3.503, 23.695], [-3.644, 2.195, 23.669], [-6.415, 0.884, 23.688]]}}, {"contact_face": "(110)", "contact_strains_percent": [-0.3, -5.5], "area_angstrom2": 91.3, "formula": "B48Cd38Te43V88", "electron_barrier_eV": -0.09, "hole_barrier_eV": 1.34, "interface_energy_J_per_m2": 2.21, "k_mesh": [4, 2, 1], "largest_force_eV_per_angstrom": 0.111, "relaxation_settled": true, "thickest_mixed_layer_angstrom": 0.0, "contact_atoms": 136, "contact_atoms_over_3.6_angstrom_from_the_semiconductors": 104, "structure_from_the_learned_potential": {"lattice_angstrom": [[4.639, 6.561, 0.0], [-9.278, 6.561, 0.0], [-1.2, 3.375, 45.777]], "species": ["B", "B", "B", "B", "B", "B", "B", "B", "V", "V", "V", "V", "V", "V", "V", "V", "B", "B", "B", "B", "V", "V", "V", "V", "V", "V", "V", "V", "V", "V", "V", "V", "V", "V", "V", "V", "Te", "Cd", "Cd", "Te", "Te", "Te", "Te", "Cd", "Te", "Cd", "Cd", "Te", "Te", "Cd", "Te", "Cd", "Te", "Te", "Cd", "Cd", "Te", "Te", "Te", "Cd", "Cd", "Cd", "Te", "Te", "Te", "Cd", "Cd", "Cd", "Te", "Te", "Te", "Cd", "Cd", "Cd", "Te", "Te", "Te", "Cd", "Cd", "Cd", "Te", "Te", "Te", "Cd", "Cd", "Cd", "Te", "Te", "Te", "Cd", "Cd", "Cd", "Te", "Te", "Te", "Cd", "Cd", "Cd", "Te", "Cd", "Cd", "Te", "Te", "Cd", "Cd", "Cd", "Te", "Cd", "Te", "Te", "Te", "Cd", "Te", "Te", "Cd", "Te", "Te", "V", "V", "V", "V", "V", "V", "V", "V", "V", "V", "V", "V", "V", "V", "V", "V", "B", "B", "B", "B", "V", "V", "V", "V", "V", "V", "V", "V", "B", "B", "B", "B", "B", "B", "B", "B", "B", "B", "B", "B", "V", "V", "V", "V", "V", "V", "V", "V", "V", "V", "V", "V", "V", "V", "V", "V", "B", "B", "B", "B", "V", "V", "V", "V", "B", "B", "B", "B", "V", "V", "V", "V", "B", "B", "B", "B", "B", "B", "B", "B", "V", "V", "V", "V", "V", "V", "V", "V", "V", "V", "V", "V", "V", "V", "V", "V", "B", "B", "B", "B"], "cartesian_positions_angstrom": [[-4.411, 11.385, -18.793], [-2.104, 9.746, -18.792], [-5.698, 4.661, -18.79], [-8.009, 6.296, -18.784], [2.543, 6.47, -18.784], [0.247, 8.09, -18.783], [-1.063, 1.376, -18.778], [-3.352, 2.997, -18.779], [2.738, 4.261, -18.762], [1.082, 1.925, -18.756], [0.411, 5.91, -18.754], [-1.905, 7.552, -18.745], [-3.563, 5.203, -18.742], [-1.242, 3.569, -18.748], [-5.88, 6.844, -18.726], [-4.222, 9.186, -18.726], [0.742, 3.923, -17.863], [-1.578, 5.56, -17.834], [-6.203, 8.818, -17.787], [-3.9, 7.202, -17.783], [-0.413, 9.652, -17.507], [-2.745, 11.304, -17.449], [4.234, 6.379, -17.437], [1.913, 8.003, -17.39], [1.977, 5.548, -16.687], [-0.406, 2.236, -16.659], [-5.029, 10.543, -16.652], [-0.416, 7.262, -16.643], [-5.103, 5.483, -16.624], [-2.762, 3.891, -16.621], [-2.672, 8.925, -16.584], [-7.428, 7.135, -16.569], [1.875, 3.114, -16.241], [-0.396, 4.768, -16.219], [-2.714, 6.387, -16.186], [-5.034, 8.02, -16.075], [-0.179, 9.662, -14.948], [-2.955, 11.259, -14.742], [3.975, 6.506, -14.723], [0.923, 6.4, -14.474], [-1.423, 3.115, -14.371], [-6.892, 8.436, -14.017], [-3.023, 8.008, -14.001], [-5.025, 6.004, -13.882], [-4.601, 11.685, -12.004], [-2.477, 9.76, -11.54], [2.325, 3.534, -11.514], [0.005, 5.082, -11.457], [-4.745, 4.802, -11.404], [-2.231, 3.485, -11.333], [-6.92, 8.269, -9.35], [-9.199, 6.584, -9.44], [-2.376, 8.176, -9.241], [2.344, 8.149, -9.287], [-4.688, 6.56, -9.15], [-0.01, 6.57, -9.119], [-4.637, 4.864, -6.921], [-4.641, 11.548, -7.063], [0.01, 4.88, -6.893], [-2.37, 9.867, -6.919], [-6.92, 9.841, -6.945], [-2.292, 3.243, -6.953], [-2.32, 8.201, -4.639], [-6.959, 8.201, -4.639], [-2.32, 1.64, -4.639], [-4.639, 6.561, -4.639], [-9.278, 6.561, -4.639], [0.0, 6.561, -4.639], [-4.639, 4.92, -2.32], [-4.639, 11.481, -2.32], [0.0, 4.92, -2.32], [-2.32, 9.841, -2.32], [-6.959, 9.841, -2.32], [-2.32, 3.28, -2.32], [-2.32, 8.201, 0.0], [-6.959, 8.201, 0.0], [-2.32, 1.64, 0.0], [-4.639, 6.561, 0.0], [-9.278, 6.561, 0.0], [0.0, 6.561, 0.0], [-4.639, 4.92, 2.32], [-4.639, 11.481, 2.32], [0.0, 4.92, 2.32], [-2.32, 9.841, 2.32], [-6.959, 9.841, 2.32], [-2.32, 3.28, 2.32], [-2.32, 8.201, 4.639], [-6.959, 8.201, 4.639], [-2.32, 1.64, 4.639], [-4.639, 6.561, 4.639], [-9.278, 6.561, 4.639], [0.0, 6.561, 4.639], [-4.681, 4.989, 7.061], [-4.633, 11.478, 6.947], [-0.024, 4.89, 6.931], [-2.317, 9.838, 6.949], [-6.951, 9.842, 6.936], [-2.386, 3.341, 6.869], [2.233, 8.085, 9.075], [0.035, 0.113, 9.153], [-0.14, 6.503, 9.241], [-6.929, 8.26, 9.328], [-2.384, 8.25, 9.337], [-4.652, 6.561, 9.469], [-2.339, 3.51, 10.95], [2.187, 3.695, 11.294], [-4.667, 11.699, 11.536], [-2.407, 9.932, 11.608], [-0.193, 5.074, 11.627], [-4.633, 4.838, 11.828], [-3.271, 8.581, 14.105], [4.181, 6.115, 14.154], [0.168, 7.737, 14.166], [2.084, 3.434, 14.371], [-3.973, 4.819, 14.678], [-1.419, 3.053, 14.924], [-6.602, 6.46, 14.932], [-1.591, 8.118, 16.178], [-3.986, 9.793, 16.269], [0.764, 6.438, 16.284], [3.031, 4.842, 16.321], [-3.978, 7.23, 16.587], [0.782, 9.012, 16.615], [-1.646, 5.565, 16.618], [-1.576, 10.653, 16.628], [0.668, 3.948, 16.646], [3.078, 7.345, 16.654], [-6.264, 8.863, 16.662], [-3.918, 12.277, 16.7], [-3.931, 4.836, 17.45], [0.712, 1.551, 17.473], [-1.605, 3.189, 17.523], [-6.247, 6.473, 17.524], [-2.768, 8.936, 17.827], [-0.446, 7.291, 17.836], [-5.09, 10.578, 17.919], [1.873, 5.65, 17.92], [-2.438, 6.944, 18.749], [-0.781, 9.282, 18.755], [-4.757, 8.577, 18.79], [-0.122, 5.295, 18.79], [2.202, 3.658, 18.802], [1.537, 7.649, 18.802], [-3.095, 10.924, 18.802], [3.857, 6.005, 18.814], [-3.299, 3.283, 18.813], [-4.559, 6.384, 18.816], [-2.257, 4.756, 18.816], [-0.961, 1.63, 18.828], [0.08, 3.101, 18.829], [-5.6, 4.911, 18.82], [-6.895, 8.032, 18.832], [-7.937, 6.562, 18.834], [-2.766, 8.929, 19.679], [-5.087, 10.571, 19.718], [1.866, 5.653, 19.716], [-0.455, 7.293, 19.68], [-3.929, 4.832, 20.298], [-6.248, 6.471, 20.302], [0.709, 1.552, 20.316], [-1.612, 3.193, 20.3], [-1.611, 10.563, 20.849], [-3.931, 12.208, 20.867], [3.024, 7.29, 20.864], [0.701, 8.928, 20.848], [-3.923, 7.296, 20.847], [-6.246, 8.934, 20.864], [0.71, 4.015, 20.864], [-1.61, 5.66, 20.847], [-1.612, 8.111, 21.416], [-3.929, 9.749, 21.427], [3.027, 4.83, 21.439], [0.704, 6.472, 21.426], [-5.089, 5.652, 22.007], [-7.408, 7.292, 22.016], [-0.452, 2.373, 22.015], [-2.771, 4.013, 22.006], [-4.764, 3.652, 22.902], [-7.082, 5.292, 22.91], [-0.126, 0.372, 22.914], [-2.446, 2.013, 22.906], [-2.26, 9.655, 22.906], [-4.578, 11.294, 22.914], [2.378, 6.375, 22.913], [0.058, 8.015, 22.904], [-3.097, 6.01, 22.903], [-5.416, 7.648, 22.909], [1.541, 2.73, 22.915], [-0.779, 4.371, 22.908], [-3.283, 8.209, 22.906], [-5.601, 9.848, 22.914], [1.355, 4.929, 22.913], [-0.965, 6.57, 22.905], [-5.088, 5.65, 23.803], [-7.409, 7.291, 23.809], [-0.454, 2.374, 23.809], [-2.771, 4.012, 23.802], [-1.613, 8.112, 24.384], [-3.932, 9.751, 24.395], [3.028, 4.83, 24.398], [0.707, 6.471, 24.39], [-3.928, 7.295, 24.959], [-6.248, 8.939, 24.966], [0.713, 4.016, 24.966], [-1.61, 5.656, 24.958], [-1.615, 10.567, 24.958], [-3.938, 12.206, 24.966], [3.025, 7.284, 24.963], [0.704, 8.929, 24.953], [-3.929, 4.83, 25.508], [-6.248, 6.47, 25.517], [0.705, 1.553, 25.513], [-1.614, 3.194, 25.519], [-2.775, 8.934, 26.116], [-5.096, 10.573, 26.138], [1.873, 5.644, 26.13], [-0.455, 7.292, 26.104]]}, "structure_relaxed_in_r2scan": {"lattice_angstrom": [[4.639, 6.561, 0.0], [-9.278, 6.561, 0.0], [-1.198, 3.375, 45.77]], "species": ["B", "B", "B", "B", "B", "B", "B", "B", "V", "V", "V", "V", "V", "V", "V", "V", "B", "B", "B", "B", "V", "V", "V", "V", "V", "V", "V", "V", "V", "V", "V", "V", "V", "V", "V", "V", "Te", "Cd", "Cd", "Te", "Te", "Te", "Te", "Cd", "Te", "Cd", "Cd", "Te", "Te", "Cd", "Te", "Cd", "Te", "Te", "Cd", "Cd", "Te", "Te", "Te", "Cd", "Cd", "Cd", "Te", "Te", "Te", "Cd", "Cd", "Cd", "Te", "Te", "Te", "Cd", "Cd", "Cd", "Te", "Te", "Te", "Cd", "Cd", "Cd", "Te", "Te", "Te", "Cd", "Cd", "Cd", "Te", "Te", "Te", "Cd", "Cd", "Cd", "Te", "Te", "Te", "Cd", "Cd", "Cd", "Te", "Cd", "Cd", "Te", "Te", "Cd", "Cd", "Cd", "Te", "Cd", "Te", "Te", "Te", "Cd", "Te", "Te", "Cd", "Te", "Te", "V", "V", "V", "V", "V", "V", "V", "V", "V", "V", "V", "V", "V", "V", "V", "V", "B", "B", "B", "B", "V", "V", "V", "V", "V", "V", "V", "V", "B", "B", "B", "B", "B", "B", "B", "B", "B", "B", "B", "B", "V", "V", "V", "V", "V", "V", "V", "V", "V", "V", "V", "V", "V", "V", "V", "V", "B", "B", "B", "B", "V", "V", "V", "V", "B", "B", "B", "B", "V", "V", "V", "V", "B", "B", "B", "B", "B", "B", "B", "B", "V", "V", "V", "V", "V", "V", "V", "V", "V", "V", "V", "V", "V", "V", "V", "V", "B", "B", "B", "B"], "cartesian_positions_angstrom": [[-4.408, 11.388, -18.795], [-2.105, 9.746, -18.791], [-5.697, 4.656, -18.792], [-8.003, 6.294, -18.779], [2.555, 6.467, -18.795], [0.243, 8.091, -18.794], [-1.053, 1.372, -18.788], [-3.357, 3.004, -18.782], [2.744, 4.261, -18.763], [1.093, 1.922, -18.755], [0.42, 5.911, -18.766], [-1.9, 7.559, -18.755], [-3.565, 5.204, -18.754], [-1.236, 3.564, -18.759], [-5.878, 6.846, -18.725], [-4.224, 9.189, -18.729], [0.741, 3.923, -17.86], [-1.57, 5.56, -17.845], [-6.2, 8.819, -17.791], [-3.892, 7.202, -17.79], [-0.418, 9.636, -17.495], [-2.738, 11.299, -17.45], [4.233, 6.384, -17.447], [1.909, 8.008, -17.398], [1.969, 5.564, -16.716], [-0.415, 2.237, -16.688], [-5.033, 10.533, -16.674], [-0.405, 7.238, -16.662], [-5.109, 5.487, -16.634], [-2.737, 3.904, -16.652], [-2.69, 8.917, -16.587], [-7.427, 7.15, -16.572], [1.892, 3.128, -16.25], [-0.414, 4.751, -16.194], [-2.705, 6.374, -16.217], [-5.022, 8.02, -16.097], [-0.095, 9.645, -14.956], [-2.94, 11.31, -14.759], [3.924, 6.562, -14.771], [0.868, 6.314, -14.466], [-1.419, 3.114, -14.374], [-6.865, 8.442, -14.008], [-2.977, 8.012, -14.004], [-5.01, 6.009, -13.906], [-4.619, 11.696, -11.96], [-2.522, 9.749, -11.573], [2.332, 3.533, -11.54], [0.006, 5.065, -11.397], [-4.771, 4.779, -11.398], [-2.248, 3.5, -11.355], [-6.923, 8.258, -9.336], [-9.208, 6.571, -9.449], [-2.381, 8.167, -9.236], [2.339, 8.153, -9.277], [-4.693, 6.543, -9.175], [-0.009, 6.57, -9.102], [-4.642, 4.867, -6.904], [-4.643, 11.548, -7.038], [0.01, 4.876, -6.859], [-2.375, 9.858, -6.953], [-6.92, 9.837, -6.976], [-2.3, 3.246, -6.981], [-2.32, 8.201, -4.639], [-6.959, 8.201, -4.639], [-2.32, 1.64, -4.639], [-4.639, 6.561, -4.639], [-9.278, 6.561, -4.639], [0.0, 6.561, -4.639], [-4.639, 4.92, -2.32], [-4.639, 11.481, -2.32], [0.0, 4.92, -2.32], [-2.32, 9.841, -2.32], [-6.959, 9.841, -2.32], [-2.32, 3.28, -2.32], [-2.32, 8.201, 0.0], [-6.959, 8.201, 0.0], [-2.32, 1.64, 0.0], [-4.639, 6.561, 0.0], [-9.278, 6.561, 0.0], [0.0, 6.561, 0.0], [-4.639, 4.92, 2.32], [-4.639, 11.481, 2.32], [0.0, 4.92, 2.32], [-2.32, 9.841, 2.32], [-6.959, 9.841, 2.32], [-2.32, 3.28, 2.32], [-2.32, 8.201, 4.639], [-6.959, 8.201, 4.639], [-2.32, 1.64, 4.639], [-4.639, 6.561, 4.639], [-9.278, 6.561, 4.639], [0.0, 6.561, 4.639], [-4.684, 4.988, 7.04], [-4.636, 11.488, 6.941], [-0.026, 4.896, 6.921], [-2.323, 9.835, 6.974], [-6.954, 9.84, 6.964], [-2.388, 3.335, 6.896], [2.223, 8.086, 9.085], [0.03, 0.107, 9.178], [-0.158, 6.506, 9.255], [-6.93, 8.264, 9.335], [-2.397, 8.259, 9.342], [-4.651, 6.542, 9.481], [-2.358, 3.516, 10.973], [2.188, 3.715, 11.317], [-4.673, 11.724, 11.553], [-2.432, 9.914, 11.675], [-0.203, 5.079, 11.627], [-4.658, 4.844, 11.815], [-3.326, 8.463, 14.083], [4.127, 6.161, 14.189], [0.169, 7.86, 14.162], [2.102, 3.409, 14.388], [-3.935, 4.846, 14.706], [-1.33, 3.023, 14.927], [-6.683, 6.432, 14.938], [-1.607, 8.117, 16.177], [-3.987, 9.788, 16.233], [0.793, 6.456, 16.236], [3.038, 4.851, 16.328], [-3.971, 7.233, 16.614], [0.76, 8.994, 16.622], [-1.639, 5.567, 16.654], [-1.567, 10.646, 16.667], [0.675, 3.951, 16.672], [3.072, 7.316, 16.689], [-6.262, 8.877, 16.689], [-3.94, 12.259, 16.724], [-3.926, 4.833, 17.452], [0.714, 1.551, 17.465], [-1.609, 3.185, 17.524], [-6.228, 6.492, 17.523], [-2.771, 8.936, 17.822], [-0.436, 7.295, 17.82], [-5.089, 10.569, 17.918], [1.868, 5.649, 17.918], [-2.429, 6.948, 18.75], [-0.781, 9.28, 18.76], [-4.751, 8.569, 18.79], [-0.127, 5.296, 18.777], [2.204, 3.659, 18.814], [1.541, 7.653, 18.795], [-3.088, 10.926, 18.789], [3.857, 6.0, 18.828], [-3.302, 3.284, 18.817], [-4.547, 6.382, 18.817], [-2.259, 4.754, 18.814], [-0.96, 1.628, 18.824], [0.08, 3.103, 18.829], [-5.593, 4.911, 18.817], [-6.889, 8.034, 18.833], [-7.928, 6.56, 18.826], [-2.763, 8.931, 19.676], [-5.081, 10.565, 19.715], [1.862, 5.655, 19.713], [-0.449, 7.292, 19.675], [-3.924, 4.836, 20.3], [-6.24, 6.471, 20.293], [0.712, 1.551, 20.307], [-1.609, 3.196, 20.291], [-1.609, 10.566, 20.844], [-3.926, 12.209, 20.858], [3.03, 7.29, 20.856], [0.706, 8.928, 20.841], [-3.92, 7.296, 20.844], [-6.242, 8.934, 20.855], [0.712, 4.014, 20.854], [-1.604, 5.658, 20.843], [-1.607, 8.111, 21.415], [-3.924, 9.749, 21.427], [3.031, 4.831, 21.436], [0.708, 6.474, 21.426], [-5.085, 5.652, 22.003], [-7.404, 7.291, 22.01], [-0.45, 2.372, 22.009], [-2.768, 4.013, 22.002], [-4.76, 3.651, 22.898], [-7.08, 5.291, 22.901], [-0.123, 0.372, 22.911], [-2.443, 2.013, 22.9], [-2.255, 9.655, 22.899], [-4.574, 11.294, 22.908], [2.382, 6.375, 22.908], [0.063, 8.016, 22.899], [-3.092, 6.013, 22.898], [-5.411, 7.651, 22.904], [1.546, 2.73, 22.91], [-0.774, 4.373, 22.9], [-3.279, 8.209, 22.901], [-5.597, 9.847, 22.908], [1.358, 4.928, 22.906], [-0.96, 6.57, 22.899], [-5.086, 5.65, 23.798], [-7.404, 7.29, 23.803], [-0.45, 2.374, 23.8], [-2.768, 4.013, 23.796], [-1.609, 8.113, 24.374], [-3.928, 9.753, 24.386], [3.031, 4.83, 24.384], [0.712, 6.471, 24.382], [-3.924, 7.295, 24.954], [-6.243, 8.936, 24.96], [0.715, 4.014, 24.961], [-1.607, 5.657, 24.952], [-1.608, 10.567, 24.952], [-3.932, 12.208, 24.96], [3.028, 7.288, 24.955], [0.709, 8.93, 24.949], [-3.924, 4.831, 25.51], [-6.246, 6.468, 25.512], [0.709, 1.552, 25.505], [-1.607, 3.193, 25.508], [-2.771, 8.933, 26.107], [-5.093, 10.574, 26.13], [1.877, 5.644, 26.122], [-0.451, 7.29, 26.099]]}}], "notes_on_the_results": {"notes": ["in cells 1 and 2 the two interfaces together are rich in the semiconductor's anions, as the search could choose among a face's endings and add atoms; a real contact with fewer to draw on could have another barrier", "the chemical potentials given are in the middle of the range that the two crystals allow; the search could add or remove atoms at those, as if from a reservoir, and the interface energy includes what that gained; had the two crystals been their only source, with pure elements left over, the same cells would give about 3.2 J/m², or less if those elements reacted in turn", "at electron barriers under 0.12 eV the Fermi level is inside r²SCAN's own conduction band, whose electrons may hold the barrier up", "the calculated gap is 0.2 to 0.4 eV narrower than the measured one"]}, "run_times": ["structure search with the learned potential PET-MAD, 2 runs (190 to 217 atoms): 1,164 to 1,542 s each on 16 vCPUs (AMD EPYC, Intel Xeon).", "r²SCAN relaxation in our DFT code (190 atoms): 379 s on 16 vCPUs (AMD EPYC).", "r²SCAN single point in our DFT code (190 atoms): 347 s on 60 vCPUs (AMD EPYC).", "r²SCAN relaxation in our DFT code (217 atoms): 226 s on 60 vCPUs (AMD EPYC).", "r²SCAN single point in our DFT code (217 atoms): 145 s on 60 vCPUs (AMD EPYC)."]}